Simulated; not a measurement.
{"material": "amorphous SiO₂/largely crystalline HfO₂ with an oxide layer of 50% Ac and 50% P", "family": "dipole layers between amorphous silica and largely crystalline hafnia", "design": {"dopant": "P", "codopant": "Ac", "share": 50}, "added_cations_1e14_per_cm2": {"Ac": 3.63, "P": 3.63}, "method": "Learned potentials made this structure. NEP89 quenched the two films, and PET-MAD relaxed them, and then, with every mass set to 25 u, melted the middle of the stack at 5000 K, held it at 3200 K for 4.5 ps, cooled it to 1400 K in 9 ps and then to 100 K, and relaxed it. r²SCAN at 500 eV (PAW, Γ point, dipole correction) then relaxed it for up to 12 steps, towards 0.12 eV/Å. Atoms tagged 0 stayed where the potentials put them, and those tagged 2 moved as one body. The undoped stacks' and crystalline oxides' values were calculated beforehand in the DFT code, with the same PAW files. A threshold shift is the vacuum step of a blank, which is the same stack with a layer of HfO₂, less this stack's. In trials with P alone, no chain of bonds joined the silica to the hafnia in 3 of 16 cells. The shift of such a cell is that of two separate faces with the oxide between them, and not of a bonded gate stack.", "check_against_measurements": "This method missed its check: for six elements, differences between mean shifts were 0.32 V off, where 0.25 was allowed and predicting no change gives 0.44. That supports a large change's direction, and not its size. The other quantities are unchecked. No measured shift was compared for Ac. No measured shift was compared for P.", "limits": "There is no silicon channel, gate metal or fixed charge, and the layer was put at the interface by hand. The potentials have no explicit long-range electrostatics. PET-MAD's energies favour large dipoles more than r²SCAN's do, so it probably exaggerates differences between layers. The slab's free faces can set its gap. The melt's height is fixed by an assumed volume for each oxide, which the added thickness mostly repeats.", "note": "This is one small glass. Its step scatters from glass to glass by 0.6 to 1.2 V, depending on the layer, so only the mean of many is a prediction. A state's shares are as the DFT code divides it among the atoms, and another division would give other shares.", "zero_of_the_shifts": "The blank only adds HfO₂ to HfO₂, which should shift nothing, yet its vacuum step lies 0.26 ± 0.05 V from that of the stack with no layer, for an unknown cause. So the zero of these shifts is unsure by about that much, and those from the blank were mostly more negative than the measured ones.", "threshold_shift_of_all_cells_V": {"mean": -0.328, "standard_error": 0.091, "cells": 127, "mean_from_the_stack_with_no_layer": -0.067}, "r2SCAN": {"vacuum_step_hafnia_less_silica_eV": -2.466, "slab_gap_eV": 2.753, "highest_filled_state_shares": {"O": 0.95, "Si": 0.03, "Hf": 0.0, "Ac": 0.02, "P": 0.01}, "lowest_empty_state_shares": {"O": 0.4, "Si": 0.0, "Hf": 0.6, "Ac": 0.0, "P": 0.0}, "threshold_shift_V": 1.468, "largest_force_left_eV_per_angstrom": 0.048, "dopants": {"Ac": {"effective_coordination_number": 5.75, "oxygen_bond_angstrom": 2.533, "share_of_its_oxygens_on_Si": 0.47, "share_of_its_oxygens_on_Hf": 0.16}, "P": {"effective_coordination_number": 3.91, "oxygen_bond_angstrom": 1.542, "share_of_its_oxygens_on_Si": 0.06, "share_of_its_oxygens_on_Hf": 0.5}}, "Si_O_Si_bridges": 44, "oxygens_on_one_Si": 8, "O_O_bonds": 0}, "structure_from_the_learned_potentials": {"cell_angstrom": [10.5, 10.5, 30.0], "elements": "O O Si Si Si Si O Si O O O Si O O O O O O O O Si Si Si Si O O O O O O O Si O O O O O O Si O Si O O O Si Si Si Si O O Si Si Si O O O Si O O O O O O Si Si Si O O O O O O Hf O O O Hf O Hf O O Hf Hf O Hf O O O O Hf O Hf Hf O O O O O O O O O O O O O O O O Hf O O Hf Hf O Hf O O O O Hf Hf Hf O Hf Hf Hf Hf O O O O O O Hf O O O O Hf Hf O O Hf O O Ac O O Ac P O P P O P Ac Ac O O O O O O O O O O", "tags": "010000111110011101010010010000100010011011011011111011111011000100110000112111222221222122211122112221212111111212222112121212211211222112112121111111111111111111111111", "positions_angstrom": [[1.488, 1.186, 6.893], [4.004, 1.502, 9.956], [5.208, 3.607, 6.237], [2.001, 6.512, 8.458], [0.108, 1.765, 7.588], [2.524, 10.424, 6.667], [10.261, 2.798, 11.365], [6.96, 1.301, 11.682], [3.527, 3.137, 12.174], [6.65, 4.959, 10.155], [6.321, 2.725, 11.197], [10.142, 4.735, 7.887], [2.964, 9.984, 8.186], [9.673, 9.161, 10.365], [4.576, 9.45, 10.077], [8.681, 10.495, 14.991], [0.076, 7.246, 5.094], [9.952, 9.685, 12.988], [6.92, 10.474, 6.106], [5.834, 0.183, 11.992], [5.449, 0.636, 6.44], [6.545, 5.991, 6.379], [2.702, 4.032, 13.306], [3.738, 6.014, 6.102], [5.057, 3.62, 7.854], [8.437, 4.388, 11.828], [7.717, 6.801, 5.623], [5.443, 2.107, 5.76], [2.614, 6.814, 5.269], [1.752, 9.341, 5.735], [2.273, 6.789, 10.03], [5.653, 4.68, 8.917], [9.348, 0.839, 7.078], [1.266, 7.563, 7.462], [7.052, 8.74, 10.67], [9.539, 5.99, 7.067], [3.376, 6.123, 7.687], [5.179, 8.118, 12.401], [9.718, 4.306, 10.863], [9.103, 8.836, 6.208], [5.603, 9.186, 11.324], [0.089, 1.459, 9.148], [10.342, 3.314, 7.107], [0.977, 0.362, 11.329], [6.824, 4.263, 11.591], [9.23, 7.217, 6.023], [3.568, 2.974, 10.533], [9.29, 9.144, 14.448], [4.289, 4.303, 9.936], [9.337, 4.338, 9.274], [0.778, 1.802, 10.546], [4.172, 0.146, 9.065], [1.52, 6.451, 11.46], [8.501, 3.073, 15.649], [0.196, 5.541, 11.205], [1.087, 8.002, 11.869], [0.219, 9.368, 11.598], [7.96, 9.428, 8.303], [1.97, 2.83, 10.203], [7.956, 0.67, 10.526], [6.523, 4.466, 5.811], [3.907, 4.44, 5.674], [3.986, 0.092, 5.92], [8.165, 9.638, 9.922], [1.427, 7.761, 5.845], [8.323, 10.082, 6.876], [6.168, 4.83, 12.93], [2.358, 5.53, 12.566], [5.176, 6.732, 5.912], [1.083, 5.178, 8.498], [6.45, 5.825, 8.029], [5.37, 0.556, 8.059], [7.553, 1.699, 20.833], [4.976, 4.359, 17.303], [7.511, 4.324, 23.084], [7.571, 5.698, 19.294], [5.927, 9.677, 19.512], [9.268, 5.692, 21.206], [7.511, 8.104, 24.463], [0.516, 6.858, 22.882], [4.011, 4.329, 23.094], [5.762, 5.44, 23.367], [4.009, 8.107, 24.469], [9.198, 8.263, 21.018], [5.761, 0.196, 23.376], [0.511, 4.328, 23.093], [9.261, 1.559, 24.856], [7.607, 0.467, 19.298], [2.26, 1.563, 24.863], [4.011, 2.859, 24.487], [5.761, 1.561, 24.854], [0.364, 7.108, 20.85], [7.548, 7.091, 20.755], [6.045, 2.936, 20.448], [2.261, 9.256, 24.9], [2.261, 4.008, 24.906], [0.442, 0.649, 19.249], [6.266, 1.2, 16.138], [9.257, 4.004, 24.905], [0.514, 9.582, 23.084], [4.003, 1.61, 22.9], [4.492, 6.23, 18.791], [2.26, 6.813, 24.847], [3.812, 8.818, 19.779], [7.51, 1.606, 22.898], [9.322, 0.489, 21.264], [2.335, 6.088, 21.074], [5.719, 5.677, 21.111], [7.564, 3.593, 17.998], [5.91, 4.483, 19.209], [2.11, 3.142, 21.134], [3.999, 6.858, 22.883], [9.34, 9.724, 19.518], [0.513, 8.106, 24.468], [5.763, 9.252, 24.895], [2.261, 0.202, 23.381], [7.511, 9.578, 23.077], [0.861, 8.71, 19.851], [5.866, 8.235, 21.068], [4.009, 9.583, 23.084], [2.288, 10.08, 19.257], [0.511, 2.859, 24.488], [3.907, 2.076, 20.749], [9.262, 6.809, 24.835], [0.476, 1.913, 20.747], [9.261, 5.439, 23.367], [2.261, 5.446, 23.372], [4.231, 7.101, 20.774], [5.655, 0.507, 21.124], [5.764, 4.005, 24.906], [9.093, 2.994, 20.559], [2.263, 0.53, 21.216], [5.759, 6.812, 24.834], [0.513, 1.611, 22.901], [7.511, 2.857, 24.484], [3.381, 1.294, 19.017], [3.957, 3.876, 19.701], [9.26, 9.249, 24.893], [0.436, 5.877, 19.283], [9.347, 4.582, 19.268], [9.262, 0.196, 23.376], [7.534, 8.488, 19.196], [7.509, 6.852, 22.88], [2.08, 4.574, 19.614], [0.602, 0.866, 16.1], [1.789, 9.574, 17.309], [9.762, 1.787, 14.009], [3.871, 0.883, 15.931], [0.621, 3.329, 19.068], [6.064, 7.257, 14.38], [0.461, 9.889, 16.594], [7.189, 5.105, 15.94], [5.21, 0.108, 16.238], [8.188, 4.197, 16.649], [9.479, 4.829, 17.19], [4.057, 5.625, 17.356], [2.379, 2.592, 16.345], [6.0, 3.044, 14.653], [2.619, 5.05, 17.579], [5.412, 9.429, 15.31], [0.236, 8.948, 15.361], [8.357, 7.882, 14.296], [5.172, 10.06, 17.707], [7.599, 1.79, 13.076], [4.26, 6.581, 16.247], [9.777, 9.611, 17.532], [3.695, 4.016, 14.613], [1.431, 3.224, 13.974]]}, "structure_after_r2SCAN": {"cell_angstrom": [10.5, 10.5, 30.0], "elements": "O O Si Si Si Si O Si O O O Si O O O O O O O O Si Si Si Si O O O O O O O Si O O O O O O Si O Si O O O Si Si Si Si O O Si Si Si O O O Si O O O O O O Si Si Si O O O O O O Hf O O O Hf O Hf O O Hf Hf O Hf O O O O Hf O Hf Hf O O O O O O O O O O O O O O O O Hf O O Hf Hf O Hf O O O O Hf Hf Hf O Hf Hf Hf Hf O O O O O O Hf O O O O Hf Hf O O Hf O O Ac O O Ac P O P P O P Ac Ac O O O O O O O O O O", "tags": "010000111110011101010010010000100010011011011011111011111011000100110000112111222221222122211122112221212111111212222112121212211211222112112121111111111111111111111111", "positions_angstrom": [[1.488, 1.186, 6.893], [4.029, 1.498, 9.975], [5.208, 3.607, 6.237], [2.001, 6.512, 8.458], [0.108, 1.765, 7.588], [2.524, 10.424, 6.667], [10.377, 2.873, 11.329], [6.928, 1.307, 11.666], [3.48, 3.198, 12.12], [6.688, 4.944, 10.125], [6.301, 2.735, 11.174], [10.142, 4.735, 7.887], [2.964, 9.984, 8.186], [9.718, 9.237, 10.302], [4.591, 9.42, 10.017], [8.849, 10.543, 14.974], [0.076, 7.246, 5.094], [10.008, 9.836, 12.884], [6.92, 10.474, 6.106], [5.812, 0.177, 11.922], [5.449, 0.636, 6.44], [6.545, 5.991, 6.379], [2.71, 4.173, 13.22], [3.738, 6.014, 6.102], [5.057, 3.62, 7.854], [8.467, 4.334, 11.819], [7.717, 6.801, 5.623], [5.443, 2.107, 5.76], [2.614, 6.814, 5.269], [1.752, 9.341, 5.735], [2.271, 6.841, 10.004], [5.653, 4.68, 8.917], [9.348, 0.839, 7.078], [1.266, 7.563, 7.462], [7.091, 8.756, 10.658], [9.539, 5.99, 7.067], [3.376, 6.123, 7.687], [5.166, 8.11, 12.32], [9.745, 4.351, 10.846], [9.103, 8.836, 6.208], [5.613, 9.179, 11.263], [0.06, 1.487, 9.145], [10.342, 3.314, 7.107], [1.082, 0.422, 11.247], [6.849, 4.26, 11.563], [9.23, 7.217, 6.023], [3.59, 2.995, 10.492], [9.453, 9.23, 14.353], [4.304, 4.338, 9.919], [9.336, 4.354, 9.27], [0.843, 1.856, 10.479], [4.172, 0.146, 9.065], [1.506, 6.539, 11.422], [8.621, 3.296, 15.54], [0.168, 5.632, 11.178], [1.104, 8.089, 11.825], [0.275, 9.463, 11.517], [7.96, 9.428, 8.303], [2.02, 2.861, 10.047], [7.961, 0.702, 10.521], [6.523, 4.466, 5.811], [3.907, 4.44, 5.674], [3.986, 0.092, 5.92], [8.184, 9.675, 9.911], [1.427, 7.761, 5.845], [8.323, 10.082, 6.876], [6.196, 4.875, 12.875], [2.363, 5.642, 12.496], [5.176, 6.732, 5.912], [1.083, 5.178, 8.498], [6.45, 5.825, 8.029], [5.37, 0.556, 8.059], [7.742, 2.195, 20.511], [5.133, 4.761, 17.106], [7.696, 4.863, 22.777], [7.749, 6.177, 18.986], [6.119, 10.138, 19.256], [9.444, 6.196, 20.918], [7.697, 8.644, 24.156], [0.701, 7.398, 22.574], [4.196, 4.869, 22.786], [5.947, 5.98, 23.06], [4.195, 8.647, 24.162], [9.382, 8.748, 20.696], [5.947, 0.736, 23.069], [0.697, 4.868, 22.786], [9.446, 2.098, 24.549], [7.789, 0.914, 19.024], [2.446, 2.103, 24.556], [4.196, 3.399, 24.18], [5.947, 2.1, 24.546], [0.56, 7.604, 20.538], [7.732, 7.573, 20.429], [6.209, 3.405, 20.181], [2.447, 9.796, 24.593], [2.446, 4.548, 24.599], [0.64, 1.11, 18.908], [6.511, 1.343, 16.214], [9.443, 4.544, 24.598], [0.699, 10.122, 22.776], [4.189, 2.15, 22.593], [4.641, 6.706, 18.5], [2.445, 7.353, 24.54], [3.933, 9.3, 19.681], [7.695, 2.146, 22.591], [9.52, 0.991, 20.965], [2.502, 6.576, 20.807], [5.94, 6.174, 20.839], [7.745, 3.973, 17.854], [6.088, 4.958, 18.956], [2.262, 3.633, 20.861], [4.184, 7.398, 22.576], [9.528, 10.187, 19.214], [0.698, 8.646, 24.161], [5.949, 9.791, 24.588], [2.447, 0.741, 23.074], [7.697, 10.118, 22.77], [1.095, 9.241, 19.666], [6.053, 8.702, 20.758], [4.195, 10.123, 22.776], [2.522, 10.537, 18.943], [0.696, 3.398, 24.181], [4.068, 2.594, 20.454], [9.448, 7.348, 24.528], [0.664, 2.376, 20.415], [9.446, 5.979, 23.06], [2.446, 5.986, 23.065], [4.399, 7.553, 20.47], [5.847, 0.992, 20.846], [5.95, 4.545, 24.599], [9.276, 3.484, 20.288], [2.445, 1.045, 20.919], [5.945, 7.351, 24.527], [0.698, 2.15, 22.594], [7.696, 3.396, 24.177], [3.471, 1.871, 18.715], [4.141, 4.437, 19.554], [9.445, 9.789, 24.586], [0.605, 6.357, 18.989], [9.516, 5.047, 18.969], [9.448, 0.735, 23.069], [7.704, 8.947, 18.88], [7.695, 7.392, 22.572], [2.235, 5.05, 19.346], [0.772, 1.025, 15.82], [2.03, 9.85, 17.076], [9.791, 1.894, 13.852], [4.142, 1.31, 15.666], [0.788, 3.792, 18.786], [6.249, 7.425, 14.26], [0.688, 10.072, 16.34], [7.294, 5.35, 15.736], [5.342, 0.382, 16.116], [8.324, 4.489, 16.43], [9.604, 5.197, 16.91], [4.195, 6.008, 17.101], [2.405, 2.89, 16.182], [6.005, 3.164, 14.63], [2.772, 5.431, 17.352], [5.525, 9.667, 15.254], [0.474, 9.058, 15.187], [8.596, 7.924, 14.199], [5.022, 10.378, 17.601], [7.536, 1.785, 13.075], [4.35, 6.92, 15.961], [10.046, 9.798, 17.339], [3.707, 4.22, 14.519], [1.428, 3.407, 13.896]]}, "run_times": ["melt and quench of 2 cells with the learned potential PET-MAD, 64 runs (168 atoms): 2,144 to 7,727 s each on 4 vCPUs (AMD EPYC, Intel Xeon).", "r²SCAN relaxation, 127 runs (168 atoms): 392 to 2,006 s each on 16 vCPUs (AMD EPYC, Intel Xeon).", "HSE06 single point, 4 runs (168 atoms): 931 to 1,715 s each on 16 vCPUs (AMD EPYC, Intel Xeon)."]}